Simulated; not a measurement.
{"fragment": "Al(CH3)3F", "formula": "AlC3H9F", "face": "Mo(321)", "about": "Part of a network of reactions for the thermal atomic layer deposition of Mo on itself. The slab was cut from the crystal at rev-vdW-DF2's lattice (a = 3.149 Å), and is 8.2 Å thick, with its lowest 45% of atoms held. It has narrow (110) terraces, between close-packed steps. In rev-vdW-DF2's tests of this slab with Cl, CO and an adatom, a finer k-mesh than the energies' moved an energy of adsorption by up to 0.02 eV (0.9%), a wider cell (where the site was the same) by 0.010 eV (0.5%), and more held layers by 0.007 eV (0.4%), where the percentages are of those energies' mean size.", "method": "Plane-wave PAW DFT. rev-vdW-DF2 made the structures and vibrations, from starts that learned potentials proposed, and r²SCAN+rVV10, optB88-vdW and RPBE are single points on those structures. optB88-vdW is close kin to rev-vdW-DF2, so their agreement shows little, and RPBE has no dispersion, so it binds large fragments too weakly. A star marks what is adsorbed. Each fragment is alone in its cell on a clean face, where a film that grows is crowded and rough. Energies are electronic, with no zero-point energy unless they say so. The slab is Mo66, with its lowest 30 atoms held, in a cell of 1.11 nm² by 27.5 Å, with a dipole correction. Its k-mesh is 2×2 shifted for structures and 3×3 for energies, which are extrapolated from a Gaussian smearing of 0.2 eV. Each energy had a search for lower electronic states. rev-vdW-DF2's also tested for a magnet, and the other methods have spin only where it found one. Free molecules and solids were relaxed in rev-vdW-DF2 too, in cells and meshes of their own, and each method has one cutoff for them and the slab. Atoms count as bonded within 1.22 times the sum of their covalent radii plus 0.1 Å, and hollows of different stacking aren't told apart. Wavenumbers are with the slab held still, so by the reduced mass the stretch of a bond to one of its atoms is too low, by up to about half where that atom is much the lighter.", "search": "The learned potential PET-MAD relaxed 112 starts, which were made by docking it at random sites. It then tried 96 changes to the lowest. Another learned potential relaxed 144 more starts. DFT relaxed 6 of the proposed structures.", "known_errors": ["Against 9 binding energies of H, O and small molecules on Ru, Rh and Ir, derived from measurements, the mean absolute error was 0.33 eV (29% of the mean size) in rev-vdW-DF2, 0.49 (43%) in r²SCAN+rVV10, 0.33 (29%) in optB88-vdW and 0.29 (25%) in RPBE. In rev-vdW-DF2, all of them were too strong. RPBE's error is mostly that of NH₃ and two alkanes, which it binds too weakly or not at all. In rev-vdW-DF2, 7 differences between them of over 0.2 eV (0.61 on average) were 25% off, and 100% had the right sign. So rev-vdW-DF2 missed our pass mark (0.2 eV and 25%, with differences under 50% off and 85% right in sign). Trends between faces are barely tested. No measured case had a halogen, a precursor or a large ligand, or was on Mo or a compound.", "In all 26 whole reactions that were checked against tabulated enthalpies (of metal halides, carbonyls and RuO₄), all four methods put the way from the gaseous precursor to the film too far uphill, by a mean 1.6 to 1.9 eV a molecule (47% to 57% of the mean size). Their spread doesn't show this error, and how it's shared among the steps is unknown.", "A random 75 early fragments were searched again, about three times as hard and from another seed. In rev-vdW-DF2 that found a state over 0.1 eV lower (3% of a mean formation energy) in 6 of them, by at most 0.8 eV. The larger ones among them had had about 50 to 65 starts on PET-MAD, where later ones have 112."], "first_starts_that_became_something_else_on_PET-MAD": {"Al(CH3)2F* + CH3*": 45, "Al(CH3)F* + 2 CH3*": 11, "Al(CH3)3* + F*": 4, "AlF* + 3 CH3*": 3, "others": 4}, "formation_energy_eV": {"reaction": "Al(solid) + 3 CH4(g) + HF(g) → Al(CH3)3F* + 2 H2(g)", "rev-vdW-DF2": -1.58, "r²SCAN+rVV10": -1.86, "optB88-vdW": -1.78, "RPBE": 0.02, "range": "1.88 eV, 144% of their mean size (0.28 eV without RPBE)", "signs": "too near zero to tell"}, "in_rev-vdW-DF2": {"bonded": "Al to 3 Mo; C to 2 Mo; H to 1 Mo; C to 1 Mo; F to 1 Mo", "bonds_to_the_slab_Å": {"Al1–Mo(s)": [2.63, 2.88, 3.11], "C2–Mo(s)": [2.37, 2.38], "H4–Mo(s)": [2.04], "C6–Mo(s)": [2.33], "F14–Mo(s)": [2.19]}, "own_bonds_Å": {"C2–H4": 1.15, "Al1–C6": 2.16, "Al1–C10": 1.96, "Al1–F14": 1.82}, "bader_charge_e": -0.72, "bader_charges_e": {"Al1": 2.03, "C2": -0.53, "C6": -0.68, "C10": -0.7, "F14": -0.85}, "work_function_eV": {"clean": 4.45, "with_it": 4.33}, "d_band_centre_of_the_bonded_atoms_when_clean_eV": -0.18, "largest_move_of_a_slab_atom_Å": 0.19, "wavenumbers_cm-1": "60 68 86 93 127 148 171 201 226 229 252 276 313 326 381 403 468 542 548 598 646 653 678 736 1186 1194 1248 1318 1338 1383 1389 1404 1409 2374 2831 2874 2902 2921 2932 2971 3000 3010", "poses_and_their_eV_above_it_on_the_structures_mesh": [["Al to 3 Mo; C to 2 Mo; H to 1 Mo; C to 1 Mo; F to 1 Mo", 0.0], ["Al to 3 Mo; C to 1 Mo (×2); H to 1 Mo; F to 1 Mo", 0.19], ["Al to 3 Mo; C to 1 Mo (×2); H to 1 Mo (×2); F to 1 Mo", 0.22], ["Al to 3 Mo; C to 2 Mo (×2); H to 1 Mo; C to 1 Mo", 0.27], ["Al to 1 Mo; C to 2 Mo; H to 1 Mo; F to 1 Mo", 0.34], ["C to 1 Mo; H to 1 Mo; F to 1 Mo", 0.36]], "structure_Å": "Al1 0.00 0.00 2.10; C2 -0.22 -2.42 1.14; H3 -1.25 -2.76 1.31; H4 0.28 -3.45 0.96; H5 0.21 -2.18 2.13; C6 0.28 2.14 2.28; H7 0.92 2.92 1.81; H8 0.90 1.80 3.14; H9 -0.61 2.62 2.70; C10 -1.04 -0.46 3.70; H11 -1.83 -1.20 3.47; H12 -0.40 -0.90 4.48; H13 -1.53 0.43 4.12; F14 1.78 -0.40 2.22; Mo(s) -0.65 -0.83 -0.58; Mo(s) 2.35 -0.39 0.11; Mo(s) 0.28 1.58 0.02; Mo(s) 1.25 -2.73 -0.69"}, "notes_on_the_results": {"doubts": ["It is 0.19 eV higher in rev-vdW-DF2 in the lowest pose found with no bond past the usual limit."]}, "run_times": ["a search for a fragment's poses with the learned potential PET-MAD (80 atoms): 530 s on 16 vCPUs (AMD EPYC).", "relaxations with a learned potential, and not DFT (80 atoms): 31 s on one shared H100.", "rev-vdW-DF2 relaxation of a slab, 7 runs (66 to 80 atoms): 29 to 579 s each on 16 vCPUs (AMD EPYC, Intel Xeon).", "rev-vdW-DF2 single point on a slab, with a search for lower electronic states, 3 runs (66 to 80 atoms): 27 to 435 s each on 16 vCPUs (AMD EPYC, Intel Xeon).", "r²SCAN+rVV10 single point on a slab, with a search for lower electronic states, 2 runs (66 to 80 atoms): 185 to 640 s each on 16 vCPUs (AMD EPYC, Intel Xeon).", "optB88-vdW single point on a slab, with a search for lower electronic states, 2 runs (66 to 80 atoms): 40 to 93 s each on 16 vCPUs (AMD EPYC).", "RPBE single point on a slab, with a search for lower electronic states, 2 runs (66 to 80 atoms): 35 to 121 s each on 16 vCPUs (AMD EPYC, Intel Xeon).", "rev-vdW-DF2 force constants of an adsorbate by finite differences in the DFT code, 3 runs (80 atoms): 398 to 624 s each on 16 vCPUs (AMD EPYC)."]}